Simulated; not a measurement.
{"formula": "CsCu2ICl2", "space_group": "P2_1/m", "property": "large polarons", "method": {"name": "r²SCAN+rVV10, by Fröhlich's model and Feynman's solution of it, from the band masses, the Born charges and the vibrations at Γ, with the response to a field in r²SCAN", "program": "dft", "known_error": "In our tests on six simple semiconductors and halides, the electrons' coupling lay within 20% of the value that follows from measurements in five (listed by Devreese, arXiv:cond-mat/0004497) and was half of it in CuCl (whose measured phonon we took from memory), and holes, edges of d or f bands and compounds of Pb, Bi or Po weren't tested."}, "notes": ["Spin–orbit coupling is left out. Where an edge is made of the levels of I, other than s levels, it can change that carrier's mass severalfold, and the other values change with the mass.", "Masses are in electron masses, at the polar phonons' energy from each band edge, and α is the Fröhlich coupling. The model leaves out short-range forces, which can trap a carrier whatever its α.", "Here k is in the reciprocal vectors of the cell that is given.", "The remaining notes are on the crystal's structure and ground state.", "r²SCAN+rVV10 puts Cu's and Ag's filled d levels too high, so such a compound's gap is typically 1 to 2 eV too narrow, and can close."], "values": {"electron_frohlich_coupling": 2.04, "electron_polaron_binding_meV": 37, "electron_polaron_mass_m_e": 0.6, "hole_frohlich_coupling": 5.52, "hole_polaron_binding_meV": null, "hole_polaron_mass_m_e": null, "mean_longitudinal_polar_phonon_meV": 17}, "structure": {"cell": {"a": 7.481, "b": 5.538, "c": 8.487, "beta": 110.19}, "sites": [["Cs", "2e", 0.1654, 0.25, 0.3586], ["Cu", "4f", 0.3878, 0.5088, 0.8501], ["I", "2e", 0.7015, 0.25, 0.9151], ["Cl", "2e", 0.1226, 0.25, 0.7494], ["Cl", "2e", 0.6393, 0.25, 0.3839]], "relaxed_in": "r²SCAN+rVV10", "starting_structure": "a calculated one from the Materials Project"}, "ground_state": {"method": "r²SCAN+rVV10", "program": "dft", "energy_above_hull_meV_per_atom": 0, "magnetic_order": "none"}, "notes_on_the_results": {"notes": ["ε∞ is 3.62 and ε₀ is 6.10, and 1/ε∞ − 1/ε₀, as a mean over directions, is 0.112. The longitudinal polar modes that screen most lie between 8 and 30 meV. One mean stands for them only roughly.", "Electrons, at Γ: the conductivity mass is 0.40, and α uses ⟨√m⟩² = 0.40. Summed over the polar modes, α is 2.04, and with a mean phonon of 17 meV the length √(ħ/2mω) is 23.3 Å. The polaron is bound by 36.5 meV, and its mass is 0.60.", "Holes, at Γ: the conductivity mass is 2.6, and α uses ⟨√m⟩² = 3.0. Summed over the polar modes, α is 5.52, and with a mean phonon of 17 meV the length √(ħ/2mω) is 8.6 Å. The polaron is bound by 105 meV, and its mass is 26. With the band's anisotropy, the coupling is taken to add to the polaron's mass as α = 6.53 would in a round band. By direction and band, the masses run from about 1.4 to 8.3 or more, so one mass stands for them only roughly. The polaron's binding and mass count as no value, since so strongly coupled a carrier may well trap itself and hop, which a large polaron's model doesn't describe. Another valley at a point near k = (0, 0.48, 0.5), 0.14 eV further from the gap, is left out."]}, "run_times": {"this_property": ["r²SCAN+rVV10 finite-difference Γ-point phonons with their ground state (12 atoms, 48 k-points): 1.8 min on 16 vCPUs (AMD EPYC).", "r²SCAN DFPT permittivity and Born charges with their ground state (12 atoms, 48 k-points, further k-points of its own for the field's response): 28 s on 16 vCPUs (AMD EPYC).", "r²SCAN+rVV10 single point with band energies, 2 runs (12 atoms, 36 k-points): 7 s (bands at 30 k-points) and 15 s (bands at 105 k-points) on 16 vCPUs (AMD EPYC).", "r²SCAN+rVV10 single point with band energies, 2 runs (12 atoms, 36 k-points): 14 s (bands at 11 k-points) and 17 s (bands at 16 k-points) on 4 vCPUs (AMD EPYC).", "Together these used 44 vCPU-minutes."]}}